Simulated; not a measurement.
{"formula": "BiAuO3", "space_group": "Cmcm", "property": "band gap", "method": {"name": "HSE06, without phonons or spin–orbit coupling, but for the values that name the coupling", "program": "dft", "known_error": "In our tests on 27 semiconductors to which it gave under 1 eV, HSE06 missed the measured gap by 0.2 eV on average."}, "notes": ["HSE06's band edges were sought on its k-mesh, at points where the ground state's bands lie at or near their edges, and where its own levels pointed to a narrower gap. So a place that symmetry doesn't fix is usually taken from those bands, and is only rough.", "The change that spin–orbit coupling makes to the gap is from HSE06 made self-consistent with it.", "Coordinates of k are in the reciprocal axes of the conventional cell.", "The remaining notes are on the crystal's structure and ground state.", "The ground state's two gaps alone don't show whether spin–orbit coupling has inverted the bands."], "caution": "The crystal's structure or ground state is in some doubt; see the notes after the results.", "values": {"band_gap_eV": 0.84, "gap_type": "indirect", "valence_top_at": "near k = (0.67, 0, 0)", "conduction_bottom_at": "Γ", "least_direct_gap_eV": 1.51, "least_direct_gap_at": "zone-boundary point k = (0, 1, 0)", "band_gap_with_spin_orbit_eV": 0.87, "least_direct_gap_with_spin_orbit_eV": 1.52}, "structure": {"cell": {"a": 3.903, "b": 6.697, "c": 11.576}, "sites": [["Bi", "4a", 0, 0, 0], ["Au", "4c", 0, 0.3428, 0.25], ["O", "4c", 0, 0.9185, 0.25], ["O", "8f", 0, 0.3354, 0.0787]], "relaxed_in": "r²SCAN", "starting_structure": "a calculated one from the Alexandria database"}, "ground_state": {"method": "r²SCAN", "program": "dft", "energy_above_hull_meV_per_atom": 111, "band_gap_eV": 0.08, "band_gap_with_spin_orbit_eV": 0.12, "magnetic_order": "none"}, "notes_on_the_results": {"notes": ["The remaining notes are on the crystal's structure and ground state.", "Another structure of this formula, one built by analogy with a form of LaAuO₃, in space group Pbcm, lies 105 meV per atom below the crystal."]}, "run_times": {"this_property": ["HSE06 single point with band energies (10 atoms, 96 k-points, bands at 1 k-point): 15 s on 16 vCPUs (Intel Xeon).", "HSE06+SOC single point with band energies (10 atoms, 96 k-points, bands at 1 k-point): 2.5 min on 16 vCPUs (Intel Xeon).", "Together these used 43 vCPU-minutes."]}}